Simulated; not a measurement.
{"formula": "Pd8As2Te", "space_group": "C2/m", "property": "orbital make-up of the electronic states", "method": {"name": "r²SCAN, with Löwdin's projections of the states", "program": "our DFT code", "known_error": "In our tests on 61 crystals, our DFT code and VASP agreed within 0.05 eV on a centre and 1 point on a share nine times in ten, but another choice of orbitals often changes a share by 10 to 60% of itself, and typically moves a centre by 0.1 eV, or by 0.3 for an early metal's d and 0.7 for a metal's p."}, "notes": ["Our DFT code projects the states on free atoms' orbitals, made orthogonal by Löwdin's method, and our own script averages over energy, so counts and shares are approximate.", "A shell's centre is the mean energy of the middle 80% of its filled states, over all its element's atoms, and its marks are the means around their 10% and 90% points. Its count includes its share of the bonds, so a formally empty shell has one too.", "Energies are from the Fermi level, and states are counted down to −12 eV, or −17 for As 4s, As 4p, Te 5s and Te 5p. A shell may have gaps between its marks, so its centre is a mean and needn't be a level. Weight in a distant band can pull a mark far out, and the centre too.", "Densities of states are of both spins, and are converged to about 5%, except beside narrow peaks and in dips. Those at the Fermi level are averaged over about 0.1 eV, so beside a steep edge they take in its tail.", "The rest of the states lies in shells that aren't named, such as most elements' outer s, or in no orbital, as between the atoms. Most metals' empty p shells aren't projected on, so their neighbours' counts and shares take in part of that weight.", "These states are calculated without spin–orbit coupling, which would split Te 5p."], "values": {"filled_shells": {"Pd 4d": {"electrons_per_atom": 9.3, "centre_eV": -3.05, "lower_mark_eV": -5.2, "upper_mark_eV": -1.3}, "As 4s": {"electrons_per_atom": 1.6, "centre_eV": -12.36, "lower_mark_eV": -13.1, "upper_mark_eV": -5.1}, "As 4p": {"electrons_per_atom": 3.4, "centre_eV": -5.15, "lower_mark_eV": -6.8, "upper_mark_eV": -1.1}, "Te 5s": {"electrons_per_atom": 1.7, "centre_eV": -12.55, "lower_mark_eV": -13.4, "upper_mark_eV": -4.8}, "Te 5p": {"electrons_per_atom": 4.0, "centre_eV": -4.95, "lower_mark_eV": -6.8, "upper_mark_eV": -1.0}}, "states_at_the_fermi_level_per_eV_per_atom": 0.39, "mean_states_per_eV_per_atom_in_ranges_from_the_fermi_level": {"−1.5 to 0 eV": 0.68, "−0.3 to 0 eV": 0.37, "0 to 0.3 eV": 0.37, "0 to 1.5 eV": 0.41}, "shares_at_the_fermi_level_percent": {"Pd 4d": 53, "As 4p": 19, "Te 5p": 11, "As 4s": 3, "Te 5s": 2, "the rest": 11}, "states_at_the_fermi_level_per_eV_per_atom_of_its_element": {"Pd 4d": 0.28, "As 4s": 0.071, "As 4p": 0.4, "Te 5s": 0.1, "Te 5p": 0.48}}, "structure": {"cell": {"a": 14.978, "b": 4.021, "c": 6.37, "beta": 112.43}, "sites": [["Pd", "4i", 0.0924, 0, 0.4634], ["Pd", "4i", 0.176, 0, 0.9539], ["Pd", "4i", 0.3062, 0, 0.6945], ["Pd", "4i", 0.4634, 0, 0.2467], ["As", "4i", 0.3136, 0, 0.3173], ["Te", "2a", 0, 0, 0]], "relaxed_in": "r²SCAN", "starting_structure": "a calculated one from the Alexandria database"}, "ground_state": {"method": "r²SCAN", "program": "our DFT code", "energy_above_hull_meV_per_atom": 24, "magnetic_order": "none"}, "notes_on_the_results": {"notes": ["Within 1.5 eV of the Fermi level the density of states, per eV and atom and averaged over about 0.1 eV, is highest (1.83) at the lower end of that range. Within 1.5 eV of the Fermi level it is lowest (0.35) at −0.25 eV."]}, "run_times": {"this_property": ["Our DFT code, r²SCAN single point with density of states (11 atoms, 486 k-points, 3,179-point k-mesh for the density of states): 84 s on 16 vCPUs (AMD EPYC)."]}}